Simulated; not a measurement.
{"formula": "WMo2", "space_group": "Cmcm", "property": "electric field gradients and quadrupole couplings", "method": {"name": "r²SCAN", "program": "dft", "known_error": "In our tests on 74 crystals, 83 quadrupole couplings of various elements lay typically 10% from the measured ones, and within 25% four times in five, though small ones can be far off."}, "notes": ["The gradients are for atoms at rest. Vzz is the tensor's principal value of largest size. A coupling is the size of eQVzz/h, for the isotope's tabulated quadrupole moment Q (Stone, IAEA, INDC(NDS)-0833, 2021). A site's number counts its element's sites in the structure's order.", "Spin–orbit coupling is left out, which can move the gradients at and beside W. In our tests it moved some heavy elements' by next to nothing, and Bi's in Bi₂Se₃ by over half.", "We haven't compared a gradient at W with measurement, so the known error doesn't cover it."], "caution": "Some of these results are doubtful; see the notes after them.", "values": {"sites": {"W": {"Vzz_1e21_V_per_m2": 1.72, "asymmetry": 0.01}, "Mo1": {"Vzz_1e21_V_per_m2": 0.48, "asymmetry": 0.57, "Vzz_axis": "along c", "isotope": "95Mo", "quadrupole_coupling_size_MHz": 0.256, "highest_NQR_line_MHz": 0.073}, "Mo2": {"Vzz_1e21_V_per_m2": 0.49, "asymmetry": 0.06, "Vzz_axis": "along b", "isotope": "95Mo", "quadrupole_coupling_size_MHz": 0.259, "highest_NQR_line_MHz": 0.078}}}, "structure": {"cell": {"a": 4.463, "b": 9.471, "c": 4.466}, "sites": [["W", "4c", 0, 0.0836, 0.25], ["Mo", "4c", 0, 0.4168, 0.25], ["Mo", "4c", 0, 0.7503, 0.25]], "relaxed_in": "r²SCAN", "starting_structure": "a calculated one from the Alexandria database"}, "ground_state": {"method": "r²SCAN", "program": "dft", "energy_above_hull_meV_per_atom": 9, "magnetic_order": "none"}, "notes_on_the_results": {"notes": ["At Mo1, a coarser mesh of k-points changes the gradient by 20%.", "At Mo2, a coarser mesh of k-points changes the gradient by 19%.", "By Löwdin's projections, Mo1's d orbitals hold 5.24 electrons, and dxy + dx²−y² − (dxz + dyz)/2 − dz² is +0.01, with z along the axis of Vzz; Mo2's d orbitals hold 5.27 electrons, and dxy + dx²−y² − (dxz + dyz)/2 − dz² is +0.01, with z along the axis of Vzz. These counts move charge from anions to cations, so they compare only between sites with like neighbours, and to about 0.03 electron. A positive imbalance makes Vzz more positive, but uneven p orbitals, which aren't counted, often outweigh it.", "At W, a coarser mesh of k-points may change the gradient by up to a quarter, or by 0.04 × 10²¹ V/m² where it is small."]}, "run_times": {"this_property": ["r²SCAN single point with electric field gradients (6 atoms, 3,888 k-points): 16 s on 16 vCPUs (Intel Xeon).", "r²SCAN single point with electric field gradients (6 atoms, 1,890 k-points): 32 s on 4 vCPUs (Intel Xeon).", "r²SCAN single point (6 atoms, 972 k-points): 26 s on 4 vCPUs (Intel Xeon).", "Together these used 8.1 vCPU-minutes."]}}